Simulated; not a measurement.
{"formula": "TbN", "space_group": "Fm-3m", "property": "Bader charges", "method": {"name": "r²SCAN, with Bader's analysis of the density", "program": "our DFT code", "known_error": "In our tests on ten compounds of lanthanides with 4f in the core, our DFT code's charge on the lanthanide was 0.03 to 0.08 e higher than VASP's, and no other element's differed by more."}, "notes": ["A Bader charge is not an oxidation state: in a salt it's usually smaller, and in an alloy it also counts how the atoms share the space.", "Our own script averages the atoms' charges, and gives any maximum of the density on a bond between two like atoms of a non-metal or metalloid to those atoms.", "The remaining notes are on the crystal's structure and ground state.", "Tb is calculated as trivalent, with its 4f electrons held in the core, so their moment and levels are left out. Its PAW file is pslibrary's, regenerated with an added f projector that was set by agreement with VASP."], "caution": "The crystal's structure or ground state is in some doubt; see the notes after the results.", "values": {"mean_charges_e": {"Tb": 1.88, "N": -1.88}, "mean_basin_volumes_Å3": {"Tb": 14.5, "N": 15.4}}, "structure": {"cell": {"a": 4.926}, "sites": [["Tb", "4a", 0, 0, 0], ["N", "4b", 0.5, 0.5, 0.5]], "relaxed_in": "r²SCAN", "starting_structure": "a measured one from the Crystallography Open Database"}, "ground_state": {"method": "r²SCAN", "program": "our DFT code", "energy_above_hull_meV_per_atom": 0, "magnetic_order_without_4f_moments": "none"}, "notes_on_the_results": {"notes": ["The remaining notes are on the crystal's structure and ground state.", "In r²SCAN, a gap as narrow as this crystal's is often half the real one, or less."]}, "run_times": {"this_property": ["Our DFT code, r²SCAN single point with Bader charges (2 atoms, 11×11×11 k-mesh): 2 s on 4 vCPUs (AMD EPYC)."]}}